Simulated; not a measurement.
{"film": "amorphous Ga–Zn oxide (Ga:Zn = 1:2)", "defect": "an oxygen vacancy", "method": "Plane-wave PAW DFT in VASP 6.6.1, with the potentials In_d, Ga_d_GW, Zn, O and H, at 450 eV, in a periodic amorphous cell of about 72 metal atoms, made self-consistent at the one k-point (¼, ¼, ¼). Each run begins with a rough one in PBEsol, which in a charged cell gives a BRMIX warning, as it starts from neutral atoms. Every run is a single point at a structure that r²SCAN relaxed in our DFT code, in a cell that a learned potential had quenched. A defect's structure is a minimum from a search about one site. It needn't be the lowest there, nor its charge the stable one. The cell has one defect for about 100 O, and a uniform background cancels any charge. Its O are matched to the perfect film's by the least movement, which also names any vacant site, and a distance from the defect is from the nearest of that site and its H. r²SCAN and LAK are meta-GGAs, and HSE06 is a screened hybrid. A quadrupole coupling, as NMR sees it, is C_Q = eQV_zz/h, where V_zz is the largest principal value in size of the electric field gradient at the nucleus, with the atoms at rest and no spin. η is that tensor's asymmetry, from 0 to 1, and near 1 the sign of C_Q means little. Q is 2.85783 for ²H, −25.58 for ¹⁷O, 772 for ¹¹⁵In, 107 for ⁷¹Ga and 122 for ⁶⁷Zn, in mb (Pyykkö, Mol. Phys. 116, 1328, 2018), the last good to 8%. The cores are frozen, so their polarisation is left out. The atoms described are any H, any hydroxyl's O, the nearest metal to any H on metal and, where electrons are trapped, the nearby metal or pair of metals whose spheres gain most s electrons in r²SCAN. Beside an H, those must also match the metals that hold the electrons in our DFT code. If that leaves no O or no metal, the most changed one is added, which is that within 4 Å whose 1s level the defect moves most, up or down. In, Ga and Zn count as bonded to O within 2.65, 2.35 and 2.5 Å, and to H within 2.45, 2.2 and 2.25, and H to O within 1.3.", "film's_making": "The film is modelled by 7 cubic, periodic and stoichiometric cells of 156 atoms, with no surface and no hydrogen of their own. A learned potential cooled each from a melt, at 30 K/ps from 1,900 to 700 K, at no pressure. Most compositions were cooled more slowly, but those like this one then tend to crystallise. 1 more of this film's cells was dropped for beginning to crystallise. r²SCAN relaxed the cells to zero pressure, though a cube keeps a shear stress of about 1 GPa, and aged them: it put a vacancy (neutral, and +2) or a proton at each O, or a hydride beside each metal atom, relaxed, undid that and relaxed again, and kept any form that was over 0.04 eV lower with no O–O or metal–metal bond. A wider search can still find lower ones. A sputtered or ALD film isn't made so, and its structure may differ.", "known_errors": "Against PySCF's r²SCAN with all electrons in 11 small molecules, the gradients at In, Ga and Zn were on average 10 to 12% too small with the usual potentials, and 2 to 4% with semicore ones, which free the next s and p shells. With either they were about 4% too small at O, and 3% too large at H. In four cells of amorphous InGaZnO₄, semicore potentials raised In's by 10%, Ga's by 9% and Zn's by 4%. No value here is corrected for that. In five defects' cells with the usual potentials, a cutoff of 600 eV or four k-points moved an element's in r²SCAN by under 1% on average. No larger cell was tried, and no second code has repeated a film.", "lab_check": "Against seven measured couplings of Zn, Ga and O in crystalline oxides and hydroxides, r²SCAN's median miss was 20%, which misses our bar of 15%, LAK's 20% and HSE06's 18%. r²SCAN's were 20 to 26% too small at three Ga, 43% at the one Zn, and up to 17% too large at three O. With semicore potentials, which we tried afterwards, its median miss was 18%. We found none at In or H, or in a film.", "series": "Quadrupole couplings: oxygen vacancies in amorphous Ga–Zn oxide (Ga:Zn = 1:2)", "cell": {"name": "cell 3, site 128", "atoms_with_no_defect": "Ga24 Zn48 O84", "side_Å": 12.61, "film's_density_g/cm³": 5.14}, "charge": "+2", "metals_about_the_vacant_site_in_the_perfect_film": "GaZn3", "atoms_within_4_Å_of_the_defect_or_described_below,_by_their_numbers_in_this_cell,_xyz_in_Å": "the vacant site: 0.00 0.00 0.00; O 92: -0.99 0.97 -0.34; Ga 3: 0.15 1.28 1.19; Zn 61: -2.16 -0.57 -0.11; Zn 32: 0.08 0.98 -2.03; Zn 53: 1.04 -1.77 -0.93; O 77: -1.05 -2.14 -0.22; O 117: 1.93 1.20 1.14; O 115: 0.06 -0.94 -2.47; O 94: -0.39 0.42 2.70; O 80: 2.68 -0.75 -0.97; Zn 67: 2.81 1.18 -0.60; O 104: -0.33 3.06 1.04; O 86: 1.42 2.43 -1.62; Zn 50: -1.90 2.88 -0.23; Zn 45: -0.27 -3.34 1.14; Zn 57: -2.02 -0.61 2.87; O 123: 1.40 -3.40 0.03; O 120: -3.38 -0.17 1.50; O 109: -3.18 -0.77 -1.79; Zn 39: -1.81 -1.45 -3.18", "nuclei": [{"nucleus": "¹⁷O of atom 92", "is": "the most changed O within 4 Å", "neighbours_(and_how_many_O_each_metal_has)": "Ga at 1.93 Å (4 O), Zn at 1.95 Å (4 O), Zn at 2.00 Å (4 O), Zn at 2.11 Å (5 O)", "from_the_defect_Å": 1.43, "in_the_perfect_film": "Zn at 1.91 Å (4 O), Zn at 1.96 Å (5 O), Zn at 1.99 Å (5 O), Zn at 2.00 Å (5 O)", "moved_from_there_Å": 1.39, "in_the_perfect_film_in_r²SCAN": {"C_Q_MHz": 1.53, "η": 0.36}, "C_Q_MHz": {"r²SCAN": 2.16, "LAK": 2.15, "HSE06": 2.14}, "η": {"r²SCAN": 0.87, "LAK": 0.91, "HSE06": 0.9}}, {"nucleus": "⁶⁷Zn of atom 61", "is": "the most changed metal within 4 Å", "neighbours": "O at 1.93, 1.95, 1.97 and 2.06 Å; nearest metal Zn at 2.98 Å", "from_the_defect_Å": 2.24, "in_the_perfect_film": "O at 1.94, 2.00, 2.07, 2.08 and 2.19 Å; nearest metal Zn at 2.84 Å", "moved_from_there_Å": 0.26, "in_the_perfect_film_in_r²SCAN": {"C_Q_MHz": 25.1, "η": 0.85}, "C_Q_MHz": {"r²SCAN": 8.2, "LAK": 8.3, "HSE06": 8.3}, "η": {"r²SCAN": 0.93, "LAK": 0.94, "HSE06": 0.95}}], "other_atoms_within_4_Å": {"columns": "the atom (and its neighbours), its distance from the defect in Å, C_Q in MHz in the perfect film in r²SCAN, the same here in r²SCAN, LAK and HSE06, and η here in r²SCAN", "rows": ["Ga 3 (4 O) 1.76 -14.3 22.3 22.3 23.3 0.47", "Zn 32 (4 O, was 5 O) 2.26 -10.4 32.9 33.6 32.9 0.14", "Zn 53 (4 O) 2.26 18.0 45.0 45.8 45.3 0.23", "O 77 (GaZn3, was GaZn2) 2.39 4.66 2.86 2.73 2.96 0.85", "O 117 (GaZn2) 2.54 3.32 4.59 4.30 4.70 0.52", "O 115 (GaZn3) 2.65 3.08 2.89 2.79 2.91 0.51", "O 94 (Ga2Zn) 2.76 4.69 4.92 4.43 5.17 0.71", "O 80 (GaZn2) 2.95 5.43 6.00 5.54 6.18 0.32", "Zn 67 (4 O) 3.11 13.3 17.2 17.4 17.7 0.87", "O 104 (Ga2Zn2) 3.25 -3.00 -2.75 -2.58 -2.90 0.34", "O 86 (GaZn3) 3.25 2.71 3.15 3.00 3.28 0.59", "Zn 50 (5 O, was 4 O) 3.46 14.9 15.3 15.5 15.5 0.57", "Zn 45 (4 O) 3.54 36.7 -27.8 -27.9 -29.1 0.51", "Zn 57 (4 O) 3.56 39.9 38.7 39.3 39.0 0.30", "O 123 (Zn4) 3.68 2.48 -2.30 -2.19 -2.35 0.81", "O 120 (Ga2Zn2) 3.70 1.97 1.44 1.31 1.54 0.52", "O 109 (GaZn3) 3.73 3.26 2.36 2.37 2.39 0.64", "Zn 39 (4 O) 3.93 17.1 15.7 16.2 15.9 0.77"]}, "run_times": ["r²SCAN ground state, with core levels and field gradients, in VASP, 2 runs (155 to 156 atoms): 485 to 591 s each on 16 vCPUs (AMD EPYC, Intel Xeon).", "LAK ground state, with core levels and field gradients, in VASP (155 atoms): 508 s on 16 vCPUs (Intel Xeon).", "HSE06 ground state, with core levels and field gradients, in VASP (155 atoms): 3,289 s on 16 vCPUs (AMD EPYC)."]}